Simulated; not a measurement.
{"formula": "NaMg(SO4)F·2H2O", "space_group": "P2_1/m", "property": "elastic stiffness", "method": {"name": "r²SCAN, from the stresses under strains of about 1% with the atoms relaxed, at 0 K", "program": "dft", "known_error": "In our tests of r²SCAN on semiconductors and insulators without moments, the bulk modulus was typically 6% from the measured one (167 crystals), and the shear modulus 4%, mostly too high (57)."}, "notes": ["The constants are the independent ones, in Voigt's notation, with x along a and y in the plane of a and b.", "The first three moduli are a polycrystal's, as Hill's means of Reuss's and Voigt's bounds, and they give the sound speeds and the Debye temperature. The hydrostatic bulk modulus is a single crystal's, in the limit of zero pressure. The minimum conductivity is Cahill's estimate of what vibrations alone would carry in the same solid fully disordered, at high temperature, and isn't the crystal's.", "An elastically stable crystal can still have unstable vibrations.", "The remaining notes are on the crystal's structure and ground state.", "The gap in r²SCAN is typically 20 to 30% too narrow, by our tests."], "structure": {"cell": {"a": 5.687, "b": 7.201, "c": 7.171, "beta": 113.2}, "sites": [["Na", "2e", 0.37, 0.25, 0.8051], ["Mg", "2a", 0, 0, 0], ["H", "4f", 0.3006, 0.5942, 0.3748], ["H", "4f", 0.4277, 0.0708, 0.3071], ["S", "2e", 0.8518, 0.25, 0.3072], ["O", "2e", 0.1123, 0.25, 0.4599], ["O", "2e", 0.6636, 0.25, 0.4077], ["O", "4f", 0.2019, 0.5825, 0.8245], ["O", "4f", 0.33, 0.5441, 0.2595], ["F", "2e", 0.118, 0.25, 0.9823]], "relaxed_in": "r²SCAN", "starting_structure": "a measured one from the Crystallography Open Database"}, "values": {"bulk_modulus_GPa": 46.9, "shear_modulus_GPa": 25.7, "young_modulus_GPa": 65.1, "poisson_ratio": 0.27, "elastically_stable": true, "elastic_constants_GPa": {"C11": 78.7, "C12": 32.5, "C13": 27.7, "C22": 111, "C23": 31.2, "C33": 77.6, "C44": 24.0, "C55": 23.6, "C66": 29.5, "C15": -11.7, "C25": -9.2, "C35": -10.0, "C46": -10.2}, "density_g_per_cm3": 2.44, "hydrostatic_bulk_modulus_GPa": 43.8, "bulk_modulus_bounds_GPa": [43.8, 50.0], "shear_modulus_bounds_GPa": [24.2, 27.1], "universal_anisotropy_index": 0.74, "bulk_over_shear_modulus": 1.83, "young_moduli_along_x_y_z_GPa": [61.9, 91.0, 62.7], "linear_compressibilities_along_x_y_z_per_TPa": [9.1, 4.66, 9.08], "longitudinal_sound_speed_km_per_s": 5.76, "transverse_sound_speed_km_per_s": 3.24, "mean_sound_speed_km_per_s": 3.61, "debye_temperature_K": 505, "minimum_lattice_thermal_conductivity_W_per_m_K": 1.5}, "measured": ["Measured: density 2.414 g/cm³ (uklonskovite, calculated from X-ray cell).", "Measured: density 2.42 g/cm³ (uklonskovite, measured specific gravity).", "Measured: density 2.42 g/cm³ (uklonskovite)."], "ground_state": {"method": "r²SCAN", "program": "dft", "energy_above_hull_meV_per_atom": 0, "magnetic_order": "none"}, "run_times": {"this_property": ["r²SCAN relaxation in a fixed cell for the elastic constants, 9 runs (28 atoms, 72 k-points): from 13 s (4 steps) to 44 s (6 steps) on 16 vCPUs (AMD EPYC), summing to 3.9 min."]}}